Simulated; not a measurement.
{"property": "how strain changes a hop's barrier", "host": "fcc Au", "formula": "Au", "defect": "Mo on a site of Au paired with a vacancy of Au", "symbol": "Mo_Au–v_Au", "method": "Plane-wave PAW DFT, in a supercell of 108 sites with 4×4×4 k-points, Methfessel–Paxton smearing of 0.2 eV and the defect's own symmetry, at 0 K and without vibrations, dispersion or spin–orbit coupling. The starts are the lowest form and the highest saddle of the lowest path for long-range travel that a search with elastic bands had found in r²SCAN, without strain and with an older build. That path keeps the vacancy within 4.2 Å of the guest. PBEsol relaxed the atoms to 0.005 eV/Å without strain, and to 0.01 at each strain of the series. The saddle, to twice those forces, came from a minimum-mode search on 2×2×2 k-points that tested its curvature and order once but not its ends, and was mostly followed by relaxations across that mode and our own Newton steps along it. r²SCAN and RPBE each moved the atoms again, without strain. Each method has its own lattice and elastic constants, and its cutoff's middle is 390 eV in PBEsol, 450 eV in r²SCAN and 390 eV in RPBE. Each relaxed cell was searched for lower electronic states of that symmetry. A strained one starts from the unstrained structure and magnetic order, so another form may come lower under strain. Dipoles come from the stress less the perfect supercell's, averaged over the defect's own symmetry.", "known_error": "This kind missed its check against measurements. The main methods missed five measured migration volumes, all small and four of them in metals, by 93% of their mean size on average, and one in its sign. PBEsol came within 15% on average of ten activation volumes of diffusion in Cu, Ag, Au and Al, but those are mostly the vacancy's formation. Five interstitials' anisotropies at rest in bcc metals came within 4% on average, though four were measured only as one range. No compound or saddle's anisotropy was checked. The k-mesh suits the barrier and the migration volume, in which its error mostly cancels, but is coarse for each state's own relaxation volume and dipole. ", "definitions": "Strain and stress are positive in tension. The conventional cell's a lies along x and its b in the plane of x and y, and tensors are listed as xx, yy, zz, yz, xz and xy. The elastic dipole is minus the formation energy's slope in the strain, with the atoms' chemical potentials fixed. The relaxation volume is that energy's slope in the pressure, where 1 Å³ is 6.24 meV/GPa. It's the crystal's change of volume at a fixed number of sites. An atom's listed neighbours are only its nearest, and may leave out bonds that are over about a tenth longer. So these volumes and the series leave out the new site that a vacancy's atom may take elsewhere, which its formation volume and enthalpy would include. The barrier is the saddle's energy over the lowest form's, which needn't lie beside it, and leaves out the defect's formation. The migration dipole is the saddle's less the mean over the lowest form's orientations, and a positive migration volume means that pressure raises the barrier. Under biaxial strain the crystal is a film on the named plane with a free face, and under uniaxial stress a bar along the named direction with free sides, both by linear elasticity. Slopes are for the printed orientation under each equivalent plane or direction. The series takes at each sign the one that lowers the energy most, as if the defect could turn, and does so for the form and the saddle separately, so it gives the easiest copy of this hop, which needn't be enough for long-range travel. The barrier's slopes hold only while a strain splits the lowest form's orientations by less than kT.", "notes": ["In PBEsol the search for lower electronic states lowered the lowest form by 0.05 eV, and the values are for that lower state.", "At a biaxial strain of -2% in PBEsol, the lowest form may have changed its form, as its spin moved.", "In PBEsol the search for lower electronic states lowered the saddle by 0.35 eV, and the values are for that lower state."], "host_crystal": {"space_group": "Fm-3m", "a_b_c_Å": {"PBEsol": [4.083, 4.083, 4.083], "r²SCAN": [4.124, 4.124, 4.124], "RPBE": [4.198, 4.198, 4.198]}, "volume_per_atom_Å3": {"PBEsol": 17.01, "r²SCAN": 17.54, "RPBE": 18.5}, "bulk_modulus_GPa": {"PBEsol": 175, "r²SCAN": 154, "RPBE": 121}, "elastic_constants_in_PBEsol_GPa": {"C11": 193, "C12": 166, "C44": 34}}, "lowest_form": {"structure_in_PBEsol": {"point_group_within_0.04_Å": "4mm", "in_words": "One Mo has 12 Au at 2.83 to 2.87 Å, and lies on a site of Au, which in the perfect crystal has 12 neighbours at a mean 2.89 Å. A site of Au, which in the perfect crystal has 12 neighbours at a mean 2.89 Å, is empty, with 12 Au at 2.82 to 2.83 Å from its middle. The largest moments, in μB, are 1.56 on Mo.", "nearest_atoms_Å": ["Mo 2.03 0.00 0.00", "Au -2.02 2.00 2.00", "Au -2.02 -2.00 2.00", "Au -2.02 2.00 -2.00", "Au -2.02 -2.00 -2.00", "Au 0.00 1.98 0.00", "Au 0.00 0.00 1.98", "Au -4.03 2.01 0.00", "Au -4.03 0.00 2.01", "Au 0.00 -1.98 0.00", "Au 0.00 0.00 -1.98", "Au -4.03 -2.01 0.00", "Au -4.03 0.00 -2.01", "Au 2.04 2.01 2.01", "Au 2.04 -2.01 2.01", "Au 2.04 2.01 -2.01", "Au 2.04 -2.01 -2.01", "Au 4.07 2.01 0.00", "Au 4.07 0.00 2.01", "Au 4.07 -2.01 0.00"]}, "change_in_the_cell's_moment_μB": {"PBEsol": 2.6, "r²SCAN": 3.8, "RPBE": 3.5}, "guest's_moment_μB": {"PBEsol": 1.6, "r²SCAN": 2.5, "RPBE": 2.3}, "Bader_charges_and_volumes_in_PBEsol": "Mo +1.04 e and 13.9 Å³", "elastic_dipole_eV": {"PBEsol": [-8.8, -8.5, -8.5, 0.0, 0.0, 0.0], "r²SCAN": [-7.6, -7.2, -7.2, 0.0, 0.0, 0.0], "RPBE": [-6.7, -6.3, -6.3, 0.0, 0.0, 0.0]}, "relaxation_volume_Å3": {"PBEsol": -7.9, "r²SCAN": -7.6, "RPBE": -8.5}}, "saddle": {"structure_in_PBEsol": {"point_group_within_0.04_Å": "mmm", "in_words": "One Mo lies between the sites, with 4 Au at 2.67 Å. A site of Au, which in the perfect crystal has 12 neighbours at a mean 2.89 Å, is empty, with 7 Au at 2.68 to 2.84 Å and 4 Au at 3.03 Å from its middle. A second has the same distances. The largest moments, in μB, are 2.50 on Mo.", "nearest_atoms_Å": ["Mo 0.00 0.00 0.00", "Au 1.03 -1.03 2.23", "Au -1.03 1.03 2.23", "Au 1.03 -1.03 -2.23", "Au -1.03 1.03 -2.23", "Au -2.88 0.91 0.00", "Au -0.91 2.88 0.00", "Au 2.88 -0.91 0.00", "Au 0.91 -2.88 0.00", "Au 3.00 3.00 0.00", "Au -3.00 -3.00 0.00", "Au -3.00 -1.01 2.03", "Au 1.01 3.00 2.03", "Au 3.00 1.01 2.03", "Au -1.01 -3.00 2.03", "Au -3.00 -1.01 -2.03", "Au 1.01 3.00 -2.03", "Au 3.00 1.01 -2.03", "Au -1.01 -3.00 -2.03"]}, "change_in_the_cell's_moment_μB": {"PBEsol": 3.3, "r²SCAN": 4.1, "RPBE": 3.9}, "guest's_moment_μB": {"PBEsol": 2.5, "r²SCAN": 3.2, "RPBE": 3.0}, "Bader_charges_and_volumes_in_PBEsol": "Mo +1.01 e and 17.0 Å³", "elastic_dipole_eV": {"PBEsol": [-6.7, -6.7, 0.0, 0.0, 0.0, 0.0], "r²SCAN": [-5.6, -5.6, 0.6, 0.0, 0.0, -0.8], "RPBE": [-4.8, -4.8, 1.0, 0.0, 0.0, -0.5]}, "relaxation_volume_Å3": {"PBEsol": -4.1, "r²SCAN": -3.6, "RPBE": -3.8}}, "hop": {"largest_moves_between_its_ends": "Mo by (2.0, 2.0, 0.0) Å", "barrier_eV": {"PBEsol": 1.56, "r²SCAN": 1.16, "RPBE": 1.21}, "migration_dipole_eV": {"PBEsol": [1.9, 1.9, 8.6, 0.0, 0.0, 0.0], "r²SCAN": [1.8, 1.8, 8.0, 0.0, 0.0, -0.8], "RPBE": [1.6, 1.6, 7.4, 0.0, 0.0, -0.5]}, "migration_volume_Å3": {"PBEsol": 3.8, "r²SCAN": 4.0, "RPBE": 4.7}, "slopes_of_the_barrier": {"meV_per_%_of_biaxial_strain": {"(1 1 1), (1 1 -1)": {"PBEsol": -26, "r²SCAN": -34, "RPBE": -29}, "(1 -1 -1), (1 -1 1)": {"PBEsol": -25, "r²SCAN": -8, "RPBE": -12}}, "meV_per_%_of_strain_under_uniaxial_stress": {"[1 0 0], [0 1 0]": {"PBEsol": 30, "r²SCAN": 28, "RPBE": 25}, "[0 0 1]": {"PBEsol": -69, "r²SCAN": -63, "RPBE": -59}}}, "classical_rates_with_an_assumed_prefactor_of_1e13_per_s": {"at_400_°C": {"log10_of_hops_per_s": {"PBEsol": 1.3, "r²SCAN": 4.3, "RPBE": 4.0}, "factor_at_1_GPa_of_pressure": {"PBEsol": 0.66, "r²SCAN": 0.65, "RPBE": 0.6}, "range_of_the_methods_in_decades": 3.0}}}, "agreement_of_the_methods": "Each of the defect's volumes and slopes has 3 methods. Of the 7 that aren't close to zero, they agree on every sign, and their range is a median 14% of the largest size.", "series_in_PBEsol": {"hydrostatic_pressure": {"volume_change_%": [-1.5, 0.0, 1.5], "pressure_GPa": [2.75, 0.0, -2.5], "lowest_form": {"mean_distance_from_Mo_to_its_12_nearest_Au_Å": [2.837, 2.849, 2.862], "mean_distance_from_an_empty_site_of_Au_to_its_neighbours_Å": [2.813, 2.83, 2.847]}, "saddle": {"mean_distance_from_Mo_to_its_4_nearest_Au_Å": [2.651, 2.665, 2.681], "mean_distance_from_an_empty_site_of_Au_to_its_neighbours_less_any_that_has_left_its_site_Å": [2.859, 2.875, 2.891]}, "barrier_eV": [1.623, 1.559, 1.498]}, "biaxial_strain_on_(1 1 1)_unless_another_is_named": {"strain_%": [-2.0, -1.0, 0.0, 1.0, 2.0], "stress_GPa": [-4.1, -1.83, 0.0, 1.45, 2.59], "volume_change_per_unit_strain": 0.62, "lowest_form": {"mean_distance_from_Mo_to_its_12_nearest_Au_Å": [2.835, 2.843, 2.849, 2.853, 2.855], "mean_distance_from_an_empty_site_of_Au_to_its_neighbours_Å": [2.813, 2.822, 2.83, 2.836, 2.841]}, "saddle": {"plane": ["(1 -1 -1)", "(1 -1 -1)", null, "(1 1 1)", "(1 1 1)"], "mean_distance_from_Mo_to_its_4_nearest_Au_Å": [2.659, 2.663, 2.665, 2.675, 2.685], "mean_distance_from_an_empty_site_of_Au_to_its_neighbours_less_any_that_has_left_its_site_Å": [2.862, 2.869, 2.875, 2.883, 2.89]}, "barrier_eV": [1.669, 1.599, 1.559, 1.535, 1.511]}, "uniaxial_stress_along_[1 0 0]_unless_another_is_named": {"strain_%": [-1.0, 0.0, 1.0], "stress_GPa": [-0.35, 0.0, 0.42], "volume_change_per_unit_strain": 0.07, "lowest_form": {"direction": ["[1 0 0]", null, "[0 1 0]"], "mean_distance_from_Mo_to_its_12_nearest_Au_Å": [2.848, 2.849, 2.849], "mean_distance_from_an_empty_site_of_Au_to_its_neighbours_Å": [2.828, 2.83, 2.83]}, "saddle": {"direction": ["[1 0 0]", null, "[0 0 1]"], "mean_distance_from_Mo_to_its_4_nearest_Au_Å": [2.668, 2.665, 2.672], "mean_distance_from_an_empty_site_of_Au_to_its_neighbours_less_any_that_has_left_its_site_Å": [2.874, 2.875, 2.875]}, "barrier_eV": [1.534, 1.559, 1.494]}}, "run_times": ["PBEsol relaxation and search for lower states of the perfect supercell, in the DFT code (108 atoms): 73 s on 32 vCPUs (AMD EPYC).", "PBEsol relaxation and search for lower states, in the DFT code, 2 runs (107 atoms): 533 to 935 s each on 32 vCPUs (AMD EPYC, AMD EPYC 9755).", "PBEsol relaxations and searches for lower states under strain of the perfect supercell, in the DFT code, 6 runs (108 atoms): 198 to 465 s each on 32 vCPUs (AMD EPYC).", "PBEsol relaxations and searches for lower states under strain, in the DFT code, 3 runs (107 atoms): 649 to 3,522 s each on 32 vCPUs (AMD EPYC, Intel Xeon).", "PBEsol saddle search, in the DFT code (107 atoms): 736 s on 32 vCPUs (Intel Xeon).", "PBEsol saddle search and search for lower states, in the DFT code (107 atoms): 402 s on 32 vCPUs (AMD EPYC).", "PBEsol saddle searches and searches for lower states under strain, in the DFT code, 3 runs (107 atoms): 399 to 1,392 s each on 32 vCPUs (AMD EPYC, Intel Xeon).", "r²SCAN relaxation and search for lower states of the perfect supercell, in the DFT code (108 atoms): 88 s on 32 vCPUs (AMD EPYC).", "r²SCAN relaxation and search for lower states, in the DFT code (107 atoms): 397 s on 32 vCPUs (AMD EPYC).", "r²SCAN saddle search and search for lower states, in the DFT code (107 atoms): 252 s on 32 vCPUs (AMD EPYC).", "RPBE relaxation and search for lower states of the perfect supercell, in the DFT code (108 atoms): 39 s on 32 vCPUs (AMD EPYC).", "RPBE relaxation and search for lower states, in the DFT code (107 atoms): 344 s on 32 vCPUs (Intel Xeon).", "RPBE saddle search and search for lower states, in the DFT code (107 atoms): 163 s on 32 vCPUs (AMD EPYC)."]}